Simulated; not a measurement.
{"series": "added HF, on diamond(111), with one H on each top C atom", "what_changes": "the coverage", "about": "These values are gathered from the members' own records, and the series may have further members that aren't given here. A pair of members is compared in the methods that have both. The methods disagree on it if two put it in opposite orders, each by more than any stated margin, and it's otherwise too close to tell if one is within that margin. Signs are counted likewise. A percentage is null where the mean size is within the margin. Agreement between methods doesn't show that they're right.", "quantities": [{"quantity": "the mean energy of HF(g) → HF(surface, split or whole), in eV", "methods_and_checks": ["r²SCAN+rVV10, on the lowest structures that a search on learned potentials and DFT's relaxations found. A mean or a change counts from the starting surface. RPBE, rev-vdW-DF2 and HSE06 are single points on the r²SCAN+rVV10 structures and lattice, and of those only rev-vdW-DF2 has dispersion. The cell keeps the untreated lattice, so a modified layer can be strained. Energies have no zero-point, thermal or spin–orbit terms, and none is a barrier. Against measurements, r²SCAN+rVV10 overbound atoms on metals by a mean 12% of their bonds (28% for halogens), where RPBE erred by 5%, and its shifts of levels were off by 38%. Both missed our marks. No binding energy was checked on a semiconductor."], "members": [{"member": "1.1 per nm², or 1/16 for each (1×1) cell of the unreconstructed face", "note": "Back bonds broken in the cell: 1. Added atoms that lie beneath a neighbour: 0. Still whole: 0 of the 1 HF. A whole HF that only dispersion holds didn't count, and would probably be lower. Its own record lists a doubt.", "r²SCAN+rVV10": 2.64, "RPBE": 2.97, "rev-vdW-DF2": 2.67, "HSE06": 2.96}, {"member": "2.3 per nm², or 1/8 for each (1×1) cell of the unreconstructed face", "note": "Back bonds broken in the cell: 1. Added atoms that lie beneath a neighbour, other than H on N, O or a halogen: 0. Still whole: 1 of the 2 HF. A whole HF that only dispersion holds didn't count, and would probably be lower.", "r²SCAN+rVV10": 1.11, "RPBE": 1.4, "rev-vdW-DF2": 1.15, "HSE06": 1.34}, {"member": "3.4 per nm², or 3/16 for each (1×1) cell of the unreconstructed face", "note": "Back bonds broken in the cell: 1. Added atoms that lie beneath a neighbour, other than H on N, O or a halogen: 0. Still whole: 2 of the 3 HF. A whole HF that only dispersion holds didn't count, and would probably be lower.", "r²SCAN+rVV10": 0.57, "RPBE": 0.85, "rev-vdW-DF2": 0.62, "HSE06": 0.78}, {"member": "4.6 per nm², or 1/4 for each (1×1) cell of the unreconstructed face", "note": "Back bonds broken in the cell: 1. Added atoms that lie beneath a neighbour, other than H on N, O or a halogen: 0. Still whole: 3 of the 4 HF. A whole HF that only dispersion holds didn't count, and would probably be lower.", "r²SCAN+rVV10": 0.31, "RPBE": 0.58, "rev-vdW-DF2": 0.35, "HSE06": 0.49}, {"member": "6.8 per nm², or 3/8 for each (1×1) cell of the unreconstructed face", "note": "Back bonds broken in the cell: 1. Added atoms that lie beneath a neighbour, other than H on N, O or a halogen: 0. Still whole: 5 of the 6 HF. A whole HF that only dispersion holds didn't count, and would probably be lower.", "r²SCAN+rVV10": 0.03, "RPBE": 0.3, "rev-vdW-DF2": 0.08, "HSE06": 0.2}], "agreement": {"margin": 0.03, "all methods": {"on_each_member's_sign": {"agree": 4, "disagree": 0, "too_close_to_tell": 1}, "on_each_pair's_order": {"agree": 10, "disagree": 0}}, "RPBE against r²SCAN+rVV10": {"on_each_member's_sign": {"agree": 4, "disagree": 0, "too_close_to_tell": 1}, "on_each_pair's_order": {"agree": 10, "disagree": 0}, "mean_difference": 0.288, "mean_absolute_difference_as_percent_of_the_mean_size": 30.9, "mean_absolute_difference_in_changes_between_members_as_percent_of_their_mean_size": 2.3}, "rev-vdW-DF2 against r²SCAN+rVV10": {"on_each_member's_sign": {"agree": 4, "disagree": 0, "too_close_to_tell": 1}, "on_each_pair's_order": {"agree": 10, "disagree": 0}, "mean_difference": 0.042, "mean_absolute_difference_as_percent_of_the_mean_size": 4.5, "mean_absolute_difference_in_changes_between_members_as_percent_of_their_mean_size": 0.8}, "HSE06 against r²SCAN+rVV10": {"on_each_member's_sign": {"agree": 4, "disagree": 0, "too_close_to_tell": 1}, "on_each_pair's_order": {"agree": 10, "disagree": 0}, "mean_difference": 0.222, "mean_absolute_difference_as_percent_of_the_mean_size": 23.8, "mean_absolute_difference_in_changes_between_members_as_percent_of_their_mean_size": 5.8}}}, {"quantity": "the rise of the vacuum level over the slab's inside, in eV", "methods_and_checks": ["r²SCAN+rVV10, on the lowest structures that a search on learned potentials and DFT's relaxations found. A mean or a change counts from the starting surface. RPBE, rev-vdW-DF2 and HSE06 are single points on the r²SCAN+rVV10 structures and lattice, and of those only rev-vdW-DF2 has dispersion. The cell keeps the untreated lattice, so a modified layer can be strained. Energies have no zero-point, thermal or spin–orbit terms, and none is a barrier. Against measurements, r²SCAN+rVV10 overbound atoms on metals by a mean 12% of their bonds (28% for halogens), where RPBE erred by 5%, and its shifts of levels were off by 38%. Both missed our marks. No binding energy was checked on a semiconductor. A rebuilt layer's shift of levels depends on the structure that its search ended in, which all the methods share. In 76 such layers a second search moved it by a mean 22% (0.24 eV) in r²SCAN+rVV10, and by up to 2 eV, with a change of sign. It moved 78 plain overlayers' shifts by a mean 4%, and seven of those by 0.05 to 0.5 eV."], "members": [{"member": "1.1 per nm², or 1/16 for each (1×1) cell of the unreconstructed face", "note": "Its own record lists a doubt.", "r²SCAN+rVV10": 0.4, "RPBE": 0.39, "rev-vdW-DF2": 0.39, "HSE06": 0.42}, {"member": "2.3 per nm², or 1/8 for each (1×1) cell of the unreconstructed face", "r²SCAN+rVV10": 0.9, "RPBE": 0.89, "rev-vdW-DF2": 0.87, "HSE06": 0.93}, {"member": "3.4 per nm², or 3/16 for each (1×1) cell of the unreconstructed face", "RPBE": 0.96}, {"member": "4.6 per nm², or 1/4 for each (1×1) cell of the unreconstructed face", "RPBE": 0.99, "rev-vdW-DF2": 0.97, "HSE06": 1.04}, {"member": "6.8 per nm², or 3/8 for each (1×1) cell of the unreconstructed face", "RPBE": 0.91, "rev-vdW-DF2": 0.89, "HSE06": 0.97}]}, {"quantity": "the mean energy of HF(g) → HF(surface, split or whole), with the RPA, in eV", "methods_and_checks": ["r²SCAN+rVV10, as for the other mean energy. The RPA is exact exchange and the random-phase approximation's correlation on PBEsol's orbitals, in the DFT code, as single points without spin on the r²SCAN+rVV10 structures, and rSE adds renormalised single excitations. The slabs have one shifted k-point, or 2×2 where that needed a large correction, and 10 Å or more of vacuum, and the response a cutoff of 200 eV, with the DFT code's own corrections for the mesh and that cutoff. A 2×2 mesh moved three such energies by at most 2%, and six with large corrections by 1 to 22% (about 0.02 eV at most). 400 eV moved three on Si(100) by about 1%. These values haven't been checked against measurements."], "members": [{"member": "1.1 per nm², or 1/16 for each (1×1) cell of the unreconstructed face", "note": "Its own record lists a doubt.", "r²SCAN+rVV10": 2.64, "RPA": 2.84, "RPA+rSE": 2.51}, {"member": "2.3 per nm², or 1/8 for each (1×1) cell of the unreconstructed face", "r²SCAN+rVV10": 1.11, "RPA": 1.27, "RPA+rSE": 1.05}, {"member": "3.4 per nm², or 3/16 for each (1×1) cell of the unreconstructed face", "r²SCAN+rVV10": 0.57, "RPA": 0.73, "RPA+rSE": 0.55}, {"member": "4.6 per nm², or 1/4 for each (1×1) cell of the unreconstructed face", "r²SCAN+rVV10": 0.31, "RPA": 0.46, "RPA+rSE": 0.3}, {"member": "6.8 per nm², or 3/8 for each (1×1) cell of the unreconstructed face", "r²SCAN+rVV10": 0.03, "RPA": 0.19, "RPA+rSE": 0.05}], "agreement": {"margin": 0.03, "all methods": {"on_each_member's_sign": {"agree": 4, "disagree": 0, "too_close_to_tell": 1}, "on_each_pair's_order": {"agree": 10, "disagree": 0}}, "RPA against r²SCAN+rVV10": {"on_each_member's_sign": {"agree": 4, "disagree": 0, "too_close_to_tell": 1}, "on_each_pair's_order": {"agree": 10, "disagree": 0}, "mean_difference": 0.166, "mean_absolute_difference_as_percent_of_the_mean_size": 17.8, "mean_absolute_difference_in_changes_between_members_as_percent_of_their_mean_size": 1.7}, "RPA+rSE against r²SCAN+rVV10": {"on_each_member's_sign": {"agree": 4, "disagree": 0, "too_close_to_tell": 1}, "on_each_pair's_order": {"agree": 10, "disagree": 0}, "mean_difference": -0.04, "mean_absolute_difference_as_percent_of_the_mean_size": 5.2, "mean_absolute_difference_in_changes_between_members_as_percent_of_their_mean_size": 5.8}}}]}